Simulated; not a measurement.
{"formula": "V4O5F7", "space_group": "P2_1", "property": "refractive index and optical absorption", "method": {"name": "r²SCAN+U by independent particles, moved to HSE06's gap, without excitons, local fields, phonons or spin–orbit coupling", "program": "dft", "known_error": "We have no test on magnets, and in our tests on 54 other crystals with direct gaps over 1.2 eV, it missed the refractive index measured below the gap by 3% on average."}, "notes": ["The onsets share the error of HSE06's gap. In our tests on seven magnetic oxides of Ti or V, HSE06's gap was 0.9 to 2.2 eV wider than the measured one.", "The remaining notes are on the crystal's structure and ground state.", "In our tests on five chlorides and bromides, the gap in r²SCAN with a U was up to 1.5 eV too narrow. We have tested no fluoride, whose gap may be several eV too narrow.", "r²SCAN+U can choose the wrong magnetic order, or give one to a crystal that really has none.", "A U can give moments to a compound with one d electron that really has none, as it does the metal SrVO₃, and VO₂, whose ions really pair.", "With a U, an order of the d orbitals can distort a crystal far more than it really does."], "caution": "Some of these results are doubtful; see the notes after them.", "structure": {"cell": {"a": 8.822, "b": 5.126, "c": 9.162, "beta": 108.38}, "sites": [["V", "2a", 0.1122, 0, 0.1446], ["V", "2a", 0.145, 0.4734, 0.6136], ["V", "2a", 0.3554, 0.9335, 0.8805], ["V", "2a", 0.3763, 0.4504, 0.3626], ["O", "2a", 0.0042, 0.0638, 0.2539], ["O", "2a", 0.2504, 0.9012, 0.9954], ["O", "2a", 0.2514, 0.402, 0.5008], ["O", "2a", 0.2929, 0.6912, 0.7551], ["O", "2a", 0.299, 0.1976, 0.2539], ["F", "2a", 0.0475, 0.286, 0.0021], ["F", "2a", 0.0472, 0.7834, 0.5008], ["F", "2a", 0.2067, 0.1837, 0.7548], ["F", "2a", 0.2081, 0.6846, 0.2437], ["F", "2a", 0.447, 0.7819, 0.4925], ["F", "2a", 0.4556, 0.2853, 0.999], ["F", "2a", 0.491, 0.0781, 0.7513]], "relaxed_in": "r²SCAN+U (U = 1 eV on V)", "starting_structure": "a calculated one from the Materials Project"}, "values": {"refractive_index_at_long_wavelengths": 2.0, "electronic_permittivity": 3.99, "refractive_index_at_589_nm": 2.11, "refractive_index_at_589_nm_by_polarisation": {"at 42° from a": 1.99, "along b": 2.02, "at 24° from c": 2.31}, "birefringence_at_long_wavelengths": 0.291, "birefringence_at_589_nm": 0.324, "abbe_number": 8.8, "onset_of_direct_absorption_at_1_per_μm_eV": 2.88, "onset_above_band_gap_eV": 0.03, "onset_of_direct_absorption_at_10_per_μm_eV": 3.05, "direct_absorption_at_589_nm_per_μm": 0, "efficiency_of_an_ideal_solar_cell_0.5_μm_thick_by_direct_absorption_percent": 5.9}, "ground_state": {"method": "r²SCAN+U", "program": "dft", "energy_above_hull_meV_per_atom": 11, "magnetic_order": "antiferromagnetic"}, "notes_on_the_results": {"notes": ["Every transition is moved up by 1.49 eV, which makes the least direct gap 2.87 eV, as in HSE06. The band gap in HSE06 is 2.84 eV, and without phonons nothing is absorbed between the two.", "The transition across r²SCAN+U's least direct gap is forbidden or nearly so: its Kane energy 2|p|²/m is under 0.01 eV. No transition at that point up to 3.0 eV higher has a mean Kane energy of 1 eV.", "The polarisations' onsets lie close together: their spread, from where one reaches 1 per μm to where all do, is 0.04 eV.", "Up to 10 eV, the mean ε₂, smoothed by 0.1 eV, has peaks of 3.0 at 3.6 eV, 2.0 at 4.6 eV and 4.5 at 7.0 eV.", "Sunlight (AM1.5G) offers 2.8 mA/cm² above the band gap of 2.84 eV, of which a film 500 nm thick on a mirror, with no reflection at its front, absorbs 2.5. With only the radiative loss of a perfect absorber with that gap, a film's efficiency would be 5.9%. That is as uncertain as the absorption near the edge.", "The shift exceeds the gap that it corrects, so the strength of the absorption near the edge is uncertain. Where that absorption is strong, the index is uncertain too, even at long wavelengths. In a magnet one shift for all transitions is crude, and those within an ion's own shell, which colour many such crystals, are missing.", "The remaining notes are on the crystal's structure and ground state.", "The crystal's relaxation began in space group C2 with 16 atoms in the primitive cell, and didn't keep that symmetry."]}, "run_times": {"this_property": ["HSE06 single point with band energies (64 atoms, 8 k-points, bands at 6 k-points, spin-polarised): 8.0 min on 32 vCPUs (Intel Xeon).", "r²SCAN+U single point with independent-particle optics (64 atoms, 48 k-points, 24-point k-mesh for the optics, 517 bands, k·p interpolation between the k-points, spin-polarised): 14 min on 16 vCPUs (Intel Xeon).", "r²SCAN+U single point with independent-particle optics (64 atoms, 48 k-points, 1 k-point for the optics, 159 empty bands, spin-polarised): 8.2 min on 16 vCPUs (Intel Xeon).", "Together these used 10 vCPU-hours."]}}